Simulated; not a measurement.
{"title": "Si₃H₈(g) → SiH(SiH₃)₂* + H*, at neighbouring atoms of two dimers in one row (bare Ge and bare Ge) on Si(001)-2×1", "sort": "dissociative adsorption", "process": "epitaxy on Si from the vapour, or its doping, pretreatment or contamination", "equation": "Si₃H₈(g) → SiH(SiH₃)₂* + H*", "surface": "Si(001)-2×1: rows of dimers, eight to a cell. It is clean. The site is neighbouring atoms of two dimers in one row (Ge and Ge), which are bare. In the equation, * marks a group on the surface.", "molecules": ["trisilane"], "series": [{"series": "dissociative adsorption, as the reaction changes (crystal: Si; face: (001)-2×1; cover of the other sites: none; at neighbouring atoms of two dimers in one row (bare Ge and bare Ge))", "what_changes": "the reaction", "here": "Si₃H₈(g) → SiH(SiH₃)₂* + H*"}, {"series": "dissociative adsorption, as the site's atoms change (reaction: Si₃H₈(g) → SiH(SiH₃)₂* + H*; crystal: Si; face: (001)-2×1; cover of the other sites: none; site: neighbouring atoms of two dimers in one row)", "what_changes": "the site's atoms", "here": "at neighbouring atoms of two dimers in one row (bare Ge and bare Ge)"}, {"series": "dissociative adsorption, as the site changes (reaction: Si₃H₈(g) → SiH(SiH₃)₂* + H*; crystal: Si; face: (001)-2×1; cover of the other sites: none; site's atoms: Ge and Ge)", "what_changes": "the site", "here": "at neighbouring atoms of two dimers in one row (bare Ge and bare Ge)"}], "method": {"slab": "The slab has 7 atomic layers, and was built at the bulk's r²SCAN+rVV10 lattice constants. Its lowest two layers are held, as is the underside's ending of H. The top's reconstruction and cover were chosen, and weren't tested against others. For this record DFT relaxed all but the 64 held atoms of the slab's 144 (Ge₂Si₁₁₀H₃₂), in a periodic cell of 15.37 by 15.37 Å at 90° (2.36 nm²) that is 27.5 Å high.", "dft": "Plane-wave PAW DFT in our DFT code, with a cutoff of 510 eV (around which the plane waves fade out), the single k-point (0.25, 0.25), Gaussian smearing of 0.02 eV and a dipole correction. Each gas is one molecule in a box, at the same cutoff. Structures were converged on r²SCAN+rVV10's own forces, to 0.03 eV/Å unless a doubt says otherwise, by our optimiser, in which a learned potential only chooses the next point. Each energy is then a single point with a search for lower electronic states, magnetic ones included. The values in HSE06-D3(BJ), rev-vdW-DF2 and RPBE are such single points on r²SCAN+rVV10's structures, and not those methods' own minima or saddles. RPBE has no dispersion term, so can put a state that dispersion binds, as it does a large adsorbed molecule, far too high.", "search": "Paths were searched with the potential PET-MAD (PET-MAD-S 1.6, learned from r²SCAN without spin), with D3(BJ) added. From 2 choices of reacting atoms it relaxed 112 poses with the bonds half made, tried to climb from 16 of them to saddles, and drove the bonds from 10 other starts, and found 8 paths, repeats included. 4 of the lowest paths were then tried in DFT. The record gives one that runs downhill from the gas if there is one, and otherwise the lowest, preferring those without side reactions. Each saddle has a negative curvature in DFT, and was followed down on both sides. A lower path, or another reaction altogether, may exist. Any barrier between the gas and the path's start wasn't searched for in DFT.", "zero_point_terms": "They are harmonic, from the vibrations of 18 atoms at and around the reacting bonds, with all the others held. Each is for r²SCAN+rVV10's own states, and needn't suit a method whose value is between others.", "warnings": "The optimiser's points go through the program's interface for dynamics, which can warn of a trajectory's energy whenever the search jumps to an unrelated structure. A real change of electronic state at a given structure shows against its single point, and is then listed as a doubt."}, "known_errors": ["This sort of step missed our check against measurements. Against 3 measured activation energies of hydrides' and HCl's sticking on Si(001) and Ge(001), with zero-point terms added and the lowest of our mechanisms for each, r²SCAN+rVV10 was off by 0.33 eV on average (98% of their mean size), and too low in each. On the same structures the error was 0.26 eV (77%) in HSE06-D3(BJ), 0.21 eV (62%) in rev-vdW-DF2, 0.19 eV (57%) in RPBE. An apparent activation energy of sticking is only a rough measure of the saddle's energy from the gas.", "In 94 random steps of this kind, a second search with two to four times the tries found a path more than 0.1 eV lower, or one with no barrier, in 6, where barriers averaged 1.0 eV. Six slower ones hadn't ended, and neither search can find a mechanism that wasn't among its routes.", "On our structures, mostly of non-metals, VASP's single points repeated 133 of r²SCAN+rVV10's barriers to 0.008 eV on average (1% of their mean size), and 159 reaction energies to 0.012 eV (1%). A finer k-mesh moved such values by under 0.01 eV on average (under 1%), and by 0.17 eV at most.", "Energies are electronic ones, extrapolated to no smearing, with no zero-point, thermal or entropy terms and no spin–orbit coupling. They hold for this slab and coverage, and the slab's size wasn't varied for this case."], "doubts": ["Some of these results are doubtful; see the notes after them."], "reacting_bonds": {"site_and_mechanism": "SiH(SiH₃)₂ goes to a surface Ge atom and H to the other", "bonds_to_form": ["Si145–Ge15", "H154–Ge11"], "bonds_to_break": ["Si145–H154"]}, "outcome": "One saddle was found on the path.", "values": [{"quantity": "barrier", "definition": "The energy of the saddle less that of the path's start.", "eV": {"r²SCAN+rVV10": 0.54, "HSE06-D3(BJ)": 0.61, "rev-vdW-DF2": 0.52, "RPBE": 0.56}, "agreement": "The slab's 3 methods with dispersion span 0.09 eV, or 17% of r²SCAN+rVV10's value.", "zero_point_term_to_add_eV": {"r²SCAN+rVV10": -0.09}}, {"quantity": "saddle's energy from the gas", "definition": "The energy of the saddle less that of the reactants apart. It's negative where the saddle lies below the gas's level.", "eV": {"r²SCAN+rVV10": -0.17, "HSE06-D3(BJ)": -0.36, "rev-vdW-DF2": -0.15, "RPBE": 0.79}, "agreement": "The slab's 3 methods with dispersion agree on the sign, and span 0.21 eV, or 124% of r²SCAN+rVV10's value. RPBE, without dispersion, has the opposite sign to r²SCAN+rVV10.", "zero_point_term_to_add_eV": {"r²SCAN+rVV10": -0.07}}, {"quantity": "reverse barrier", "definition": "The energy of the saddle less that of the path's end.", "eV": {"r²SCAN+rVV10": 1.79, "HSE06-D3(BJ)": 1.76, "rev-vdW-DF2": 1.31, "RPBE": 1.38}, "agreement": "The slab's 3 methods with dispersion span 0.48 eV, or 27% of r²SCAN+rVV10's value.", "zero_point_term_to_add_eV": {"r²SCAN+rVV10": -0.08}}, {"quantity": "largest rise", "definition": "Each method's own largest rise from one state to a later one, between the reactants and the products, among the states that it calculated. In r²SCAN+rVV10 it's from the path's start to the saddle.", "eV": {"r²SCAN+rVV10": 0.54, "HSE06-D3(BJ)": 0.61, "rev-vdW-DF2": 0.52, "RPBE": 0.79}, "agreement": "The slab's 3 methods with dispersion span 0.09 eV, or 17% of r²SCAN+rVV10's value.", "zero_point_term_to_add_eV": {"r²SCAN+rVV10": -0.09}}, {"quantity": "adsorption energy", "definition": "The energy of the path's start less that of the reactants apart. It's negative where the gas binds, before it reacts. Only places near the reacting sites were searched.", "eV": {"r²SCAN+rVV10": -0.71, "HSE06-D3(BJ)": -0.96, "rev-vdW-DF2": -0.67, "RPBE": 0.22}, "agreement": "The slab's 3 methods with dispersion agree on the sign, and span 0.29 eV, or 41% of r²SCAN+rVV10's value. RPBE, without dispersion, has the opposite sign to r²SCAN+rVV10.", "zero_point_term_to_add_eV": {"r²SCAN+rVV10": 0.02}}, {"quantity": "reaction energy", "definition": "The energy of the path's end less that of the reactants apart. It's negative where the step releases energy. The product is the minimum in which this path ends, relaxed again from a start with unpaired spins, and may not be the lowest.", "eV": {"r²SCAN+rVV10": -1.96, "HSE06-D3(BJ)": -2.12, "rev-vdW-DF2": -1.47, "RPBE": -0.59}, "agreement": "The slab's 3 methods with dispersion agree on the sign, and span 0.65 eV, or 33% of r²SCAN+rVV10's value. RPBE, without dispersion, has the same sign as r²SCAN+rVV10.", "zero_point_term_to_add_eV": {"r²SCAN+rVV10": 0.01}}, {"quantity": "reaction energy to the lowest product found", "definition": "The same equation's energy, to the lowest product of a separate search over sites and conformers, which a learned potential proposed and DFT relaxed. No path to that product was calculated. This case's series take this value. Its route or site, before it relaxed: SiH(SiH₃)₂ goes to a surface Ge atom and H to the other. In it Ge11 is bonded to H154, Si27, Si23 and Si12; Ge15 is bonded to Si145, Si31, Si27 and Si16; Si145 is bonded to H155, Si146, Si150 and Ge15; H154 is bonded to Ge11. It's the lower of the two in r²SCAN+rVV10, but in RPBE the product of the plain reaction energy lies lower.", "eV": {"r²SCAN+rVV10": -2.09, "HSE06-D3(BJ)": -2.34, "rev-vdW-DF2": -1.6, "RPBE": -0.52}, "agreement": "The slab's 3 methods with dispersion agree on the sign, and span 0.74 eV, or 35% of r²SCAN+rVV10's value. RPBE, without dispersion, has the same sign as r²SCAN+rVV10."}], "rate_constants": {"about": "log₁₀ of rates in s⁻¹ over one saddle at one site, by harmonic transition-state theory. Each takes its method's energies, and r²SCAN+rVV10's quantum vibrations of the atoms that the zero-point terms cover, with those under 50 cm⁻¹ raised to that. The spread is that of the methods with dispersion. It isn't the whole error, since tunnelling, other paths, anharmonic motion and the other atoms' entropy are left out. None is given where a barrier is too low for the theory, or from a molecule that the method binds by under 3kT. They haven't been checked against measurements, and aren't rates of growth or etching.", "tables": [{"of": "From the gas over the saddle. It's for a free site and an ideal gas at 1 Torr, and holds while adsorbed molecules mostly desorb again. None is given where they would mostly fill the site.", "rates": [{"celsius": 400, "log10_per_second": {"r²SCAN+rVV10": 1.7, "HSE06-D3(BJ)": 3.0, "rev-vdW-DF2": 1.5, "RPBE": -5.5}, "spread_in_decades": 1.5}, {"celsius": 600, "log10_per_second": {"r²SCAN+rVV10": 1.4, "HSE06-D3(BJ)": 2.5, "rev-vdW-DF2": 1.3, "RPBE": -4.1}, "spread_in_decades": 1.2}, {"celsius": 800, "log10_per_second": {"r²SCAN+rVV10": 1.4, "HSE06-D3(BJ)": 2.2, "rev-vdW-DF2": 1.3, "RPBE": -3.1}, "spread_in_decades": 0.9}, {"celsius": 1000, "log10_per_second": {"r²SCAN+rVV10": 1.3, "HSE06-D3(BJ)": 2.1, "rev-vdW-DF2": 1.3, "RPBE": -2.5}, "spread_in_decades": 0.8}]}, {"of": "From the path's start over the saddle. The molecule can desorb instead, so this doesn't rank gases by how readily they react.", "rates": [{"celsius": 400, "log10_per_second": {"r²SCAN+rVV10": 8.7, "HSE06-D3(BJ)": 8.2, "rev-vdW-DF2": 8.9, "RPBE": null}, "spread_in_decades": 0.7}, {"celsius": 600, "log10_per_second": {"r²SCAN+rVV10": 9.5, "HSE06-D3(BJ)": 9.1, "rev-vdW-DF2": 9.7, "RPBE": null}, "spread_in_decades": 0.6}, {"celsius": 800, "log10_per_second": {"r²SCAN+rVV10": 10.0, "HSE06-D3(BJ)": 9.7, "rev-vdW-DF2": 10.2, "RPBE": null}, "spread_in_decades": 0.5}, {"celsius": 1000, "log10_per_second": {"r²SCAN+rVV10": 10.4, "HSE06-D3(BJ)": 10.1, "rev-vdW-DF2": 10.5, "RPBE": null}, "spread_in_decades": 0.4}]}, {"of": "Backwards from the path's end over the saddle.", "rates": [{"celsius": 400, "log10_per_second": {"r²SCAN+rVV10": -0.1, "HSE06-D3(BJ)": 0.1, "rev-vdW-DF2": 3.5, "RPBE": 2.9}, "spread_in_decades": 3.6}, {"celsius": 600, "log10_per_second": {"r²SCAN+rVV10": 2.9, "HSE06-D3(BJ)": 3.0, "rev-vdW-DF2": 5.6, "RPBE": 5.2}, "spread_in_decades": 2.7}, {"celsius": 800, "log10_per_second": {"r²SCAN+rVV10": 4.8, "HSE06-D3(BJ)": 4.9, "rev-vdW-DF2": 7.0, "RPBE": 6.7}, "spread_in_decades": 2.2}, {"celsius": 1000, "log10_per_second": {"r²SCAN+rVV10": 6.1, "HSE06-D3(BJ)": 6.1, "rev-vdW-DF2": 7.9, "RPBE": 7.7}, "spread_in_decades": 1.8}]}]}, "notes": ["HSE06-D3(BJ)'s values are less sure, since the program warned of the surface before the step, the path's start, the saddle and the path's end (dispersion reference change)."], "states": {"about": "All of these are r²SCAN+rVV10's, unless a key names another method. An atom's number is its place in the cell, and a bonded neighbour is any atom within about 1.3 times the sum of the covalent radii, which at a saddle can be a mere contact. Energies count from the surface before the step, with any arriving gas far away. An imaginary wavenumber is from DFT's curvature along a direction that the optimiser's model gave, so its size is a lower limit. Stiff vibrations are the harmonic ones above 1300 cm⁻¹, of the atoms around the reacting bonds alone. Bader's charges are left out where their basins were doubtful, and on a slab with covalent bonds between like atoms, where their signs can mislead. Löwdin's are on another scale, and are too positive by the electrons that their orbitals miss, as their mean shows. Atoms' moments are Hirshfeld's. A slab's gap and edges are those of the whole thin slab at its k-points, surface states and underside included, so they aren't the material's own. Those points omit Γ, so they can overstate even the slab's gap, and serve only to compare states. Where a molecule has no bound empty level, its LUMO is a state of its box. The dipole is the whole cell's, and is positive where its positive end is on top.", "in_order": [{"state": "the surface before the step", "is": "a minimum", "bonded_neighbours_Å": {"Ge11": "Si27 2.38, Si23 2.38, Si12 2.41", "Ge15": "Si16 2.45, Si27 2.46, Si31 2.46"}, "loewdin_charges_e": {"Ge11": 0.17, "Ge15": -0.16, "mean of all atoms": 0.04}, "gap_eV": {"r²SCAN+rVV10": 0.61, "HSE06-D3(BJ)": 0.99}, "band_edges_from_the_vacuum_eV": {"r²SCAN+rVV10": {"highest_filled": -5.33, "lowest_empty": -4.73}, "HSE06-D3(BJ)": {"highest_filled": -5.49, "lowest_empty": -4.51}}, "dipole_e_Å": -0.3}, {"state": "the arriving gas", "is": "a molecule of Si₃H₈", "lengths_Å": {"Si145–H154": 1.49}, "stiff_vibrations_per_cm": [2191, 2198, 2209, 2213, 2217, 2218, 2220, 2222], "bonded_neighbours_Å": {"Si145": "H155 1.49, H154 1.49, Si146 2.34, Si150 2.34", "H154": "Si145 1.49"}, "loewdin_charges_e": {"Si145": 0.24, "H154": -0.06, "mean of all atoms": 0.05}, "homo_lumo_gap_eV": {"r²SCAN+rVV10": 6.35, "HSE06-D3(BJ)": 6.88}}, {"state": "the path's start", "is": "a minimum", "energy_eV": -0.71, "lengths_Å": {"Si145–Ge15": 3.9, "H154–Ge11": 3.31, "Si145–H154": 1.49}, "stiff_vibrations_per_cm": [1821, 2185, 2191, 2198, 2215, 2226, 2237, 2241], "bonded_neighbours_Å": {"Ge11": "Si27 2.38, Si23 2.38, Si12 2.41", "Ge15": "Si16 2.44, Si27 2.45, Si31 2.46", "Si145": "H154 1.49, H155 1.49, Si146 2.34, Si150 2.35", "H154": "Si145 1.49"}, "loewdin_charges_e": {"Ge11": 0.15, "Ge15": -0.21, "Si145": 0.23, "H154": -0.07, "mean of all atoms": 0.04}, "gap_eV": {"r²SCAN+rVV10": 0.64, "HSE06-D3(BJ)": 1.02}, "dipole_e_Å": 0.06, "other_bonds_since_the_reactants": "Si14–H147 formed"}, {"state": "the saddle", "is": "a saddle", "energy_eV": -0.17, "lengths_Å": {"Si145–Ge15": 2.91, "H154–Ge11": 1.91, "Si145–H154": 1.66}, "angles_deg": {"H154–Si145–Ge15": 71, "Si145–H154–Ge11": 171}, "imaginary_wavenumber_per_cm": 127, "stiff_vibrations_per_cm": [1805, 2178, 2191, 2195, 2204, 2213, 2216], "bonded_neighbours_Å": {"Ge11": "H154 1.91, Si27 2.37, Si23 2.42, Si12 2.49", "Ge15": "Si27 2.39, Si31 2.44, Si16 2.45, Si145 2.91", "Si145": "H155 1.49, H154 1.66, Si150 2.37, Si146 2.37, Ge15 2.91", "H154": "Si145 1.66, Ge11 1.91"}, "loewdin_charges_e": {"Ge11": 0.09, "Ge15": -0.16, "Si145": 0.23, "H154": -0.08, "mean of all atoms": 0.04}, "gap_eV": {"r²SCAN+rVV10": 0.64, "HSE06-D3(BJ)": 1.01}, "dipole_e_Å": -0.06}, {"state": "the path's end", "is": "a minimum", "energy_eV": -1.96, "lengths_Å": {"Si145–Ge15": 2.38, "H154–Ge11": 1.54, "Si145–H154": 4.11}, "stiff_vibrations_per_cm": [1765, 2054, 2178, 2200, 2205, 2213, 2221, 2224], "bonded_neighbours_Å": {"Ge11": "H154 1.54, Si27 2.39, Si23 2.39, Si12 2.45", "Ge15": "Si145 2.38, Si31 2.39, Si27 2.39, Si16 2.46", "Si145": "H155 1.49, Si146 2.34, Si150 2.35, Ge15 2.38", "H154": "Ge11 1.54"}, "loewdin_charges_e": {"Ge11": 0.03, "Ge15": -0.07, "Si145": 0.14, "H154": -0.02, "mean of all atoms": 0.04}, "moments_muB": {"cell": 0.0, "Si16": -0.56, "Si12": 0.56}, "gap_eV": {"r²SCAN+rVV10": 0.7, "HSE06-D3(BJ)": 1.07}, "dipole_e_Å": 0.07, "other_bonds_since_the_reactants": "Si14–H149 formed"}]}, "structures": {"about": "Positions in Å of the reacting groups and the atoms that hold them, with the vacuum along +z. The slab is periodic in its plane, so two bonded atoms may be printed a cell apart. The minima and saddles are r²SCAN+rVV10's.", "the path's start": "Ge11 8.65 7.69 14.60; Si12 10.96 7.69 15.28; Si14 2.91 11.53 14.70; Ge15 8.31 11.54 15.38; Si16 10.60 11.52 14.54; Si23 7.78 5.62 13.79; Si27 7.79 9.75 13.79; Si31 7.78 13.35 13.81; Si145 5.71 9.60 17.55; Si146 4.81 11.72 17.13; H147 3.46 11.47 16.38; H148 4.33 12.40 18.35; H149 5.56 12.66 16.27; Si150 4.16 8.38 18.82; H151 4.45 8.68 20.25; H152 2.78 8.82 18.52; H153 4.30 6.93 18.58; H154 6.08 8.96 16.26; H155 6.95 9.84 18.33", "the saddle": "Ge11 8.53 7.79 14.82; Si12 10.97 7.73 15.35; Si14 2.97 11.51 14.65; Ge15 8.25 11.41 15.16; Si16 10.63 11.49 14.55; Si23 7.77 5.70 13.86; Si27 7.80 9.68 13.58; Si31 7.74 13.38 13.81; Si145 6.99 9.86 17.27; Si146 5.24 11.45 17.18; H147 4.11 11.10 16.17; H148 4.52 11.51 18.48; H149 5.67 12.81 16.76; Si150 6.07 7.91 18.24; H151 7.10 7.35 19.15; H152 4.81 8.14 19.01; H153 5.82 6.94 17.15; H154 7.76 8.82 16.24; H155 7.90 10.44 18.30", "the path's end": "Ge11 8.34 7.66 15.01; Si12 10.78 7.69 14.96; Si14 2.99 11.53 14.67; Ge15 8.36 11.55 15.01; Si16 10.82 11.56 14.96; Si23 7.79 5.68 13.79; Si27 7.76 9.61 13.75; Si31 7.77 13.47 13.70; Si145 7.29 11.71 17.13; Si146 5.05 11.03 17.18; H147 4.93 9.59 16.82; H148 4.41 11.27 18.50; H149 4.11 11.77 16.18; Si150 8.28 10.22 18.67; H151 9.56 9.72 18.11; H152 8.53 10.90 19.96; H153 7.37 9.06 18.89; H154 7.81 7.69 16.46; H155 7.38 13.11 17.63"}, "notes_on_the_results": {"doubts": ["A further relaxation, which began with an unpaired electron on each lone dangling bond, lowered the path's end by 0.18 eV and the lowest product by 0.17 eV in r²SCAN+rVV10, and the values use that form. The way to it wasn't calculated, and any other state with two such bonds may be too high by about as much.", "The program warned of the lowest product in HSE06-D3(BJ) (dispersion reference change)."]}, "run_times": ["relaxations with the learned potential PET-MAD and D3(BJ) (144 atoms): 35 s on 8 vCPUs (Intel Xeon).", "r²SCAN+rVV10 relaxation in our DFT code, with the learned potential PET-MAD choosing the steps, 16 runs (144 to 158 atoms): 87 to 942 s each on 16 vCPUs (AMD EPYC, Intel Xeon).", "r²SCAN+rVV10 single point in our DFT code, with a search for lower electronic states, 17 runs (144 to 155 atoms): 112 to 1,085 s each on 16 vCPUs (AMD EPYC, AMD EPYC 9755, Intel Xeon 6975P-C).", "search for the step's paths with the learned potential PET-MAD and D3(BJ) (155 atoms): 3,633 s on 16 vCPUs (AMD EPYC).", "r²SCAN+rVV10 relaxation of a molecule in our DFT code, with the learned potential PET-MAD choosing the steps (11 atoms): 22 s on 8 vCPUs (AMD EPYC).", "r²SCAN+rVV10 single point of a molecule in our DFT code, with a search for lower electronic states (11 atoms): 31 s on 8 vCPUs (AMD EPYC).", "r²SCAN+rVV10 search for saddles and their ends in our DFT code, with the learned potential PET-MAD choosing the steps (155 atoms): 1,587 s on 16 vCPUs (AMD EPYC).", "search for the lowest product with the learned potential PET-MAD and D3(BJ) (155 atoms): 300 s on 16 vCPUs (Intel Xeon).", "rev-vdW-DF2 single point in our DFT code, with a search for lower electronic states, 2 runs (144 to 155 atoms): 62 to 291 s each on 16 vCPUs (AMD EPYC, AMD EPYC 9755).", "RPBE single point in our DFT code, with a search for lower electronic states, 2 runs (144 to 155 atoms): 46 to 245 s each on 16 vCPUs (AMD EPYC, AMD EPYC 9755).", "HSE06-D3(BJ) single point in our DFT code, with a search for lower electronic states (155 atoms): 33 s on one H100.", "rev-vdW-DF2 single point of a molecule in our DFT code, with a search for lower electronic states (11 atoms): 13 s on 8 vCPUs (AMD EPYC).", "RPBE single point of a molecule in our DFT code, with a search for lower electronic states (11 atoms): 8 s on 8 vCPUs (AMD EPYC).", "HSE06-D3(BJ) single point of a molecule in our DFT code, with a search for lower electronic states (11 atoms): 28 s on 8 vCPUs (AMD EPYC).", "HSE06-D3(BJ) single point in our DFT code, with a search for lower electronic states (144 atoms): 23 s on one H200.", "rev-vdW-DF2 single points on 3 structures in our DFT code, with a search for lower electronic states (155 atoms): 310 s on 16 vCPUs (AMD EPYC).", "RPBE single points on 3 structures in our DFT code, with a search for lower electronic states (155 atoms): 517 s on 16 vCPUs (Intel Xeon).", "HSE06-D3(BJ) single points on 3 structures in our DFT code, with a search for lower electronic states (155 atoms): 2,949 s on 16 vCPUs (Intel Xeon).", "r²SCAN+rVV10 force constants by finite differences in our DFT code, 4 runs (144 to 155 atoms): 535 to 6,325 s each on 16 vCPUs (AMD EPYC).", "r²SCAN+rVV10 force constants by finite differences in our DFT code (11 atoms): 328 s on 8 vCPUs (AMD EPYC)."]}